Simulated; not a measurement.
{"material": "rutile TiO₂ with 1 La for Ti and 1 Cl for O in 8 formula units, in the lowest arrangement found, stress-free", "wanted": "its energy against competing phases", "series": ["rutile TiO₂ with 1 M for Ti and 1 Cl for O in 8 formula units, in the lowest arrangement found, stress-free: M changes", "rutile TiO₂ with 1 La for Ti in 8 formula units, made neutral, in the lowest arrangement found, stress-free: what makes it neutral changes", "rutile TiO₂ with n times 1 La for Ti and 1 Cl for O, in the lowest arrangement found, stress-free: the share changes"], "method": "Plane-wave PAW DFT in VASP 6.6.1 (a patched build, r10), at 0 K and without spin, in a neutral periodic cell, Ti₇LaO₁₅Cl. It has a cutoff of 600 eV, mostly the GW potentials, a correction for Pulay stress, and 16 k-points, moved a quarter of a step off Γ. The learned potential PET-MAD relaxed all 5 distinct arrangements of the added and missing atoms. It then searched for distortions from 184 shaken starts, and PBEsol relaxed its lowest 2 minima and went on from the lowest. The arrangements had two searches, of which the second and longer favoured symmetric ones, and replaced the first only if PBEsol put it 3 meV per formula unit lower. Each functional relaxed the atoms and the lattice itself, and went on downhill wherever a vibration at Γ was unstable, alone or with a strain, whose stiffness was taken from the learned potential. So only distortions with this cell's period were tried. Each other phase has its own search and relaxations, in a cell and on a k-mesh of its own. The α-PbO₂-type cell had no test of its vibrations in DFT. HSE06's energies are for the r²SCAN+rVV10 structures, as PBEsol's on a fine k-mesh plus the hybrid's change from it on a coarse one.", "definitions": "A formula unit is that of the undoped host, TiO₂, with its share of any added or missing atoms. Energies have no zero-point or thermal part, and no surfaces. A cell's framework is the bonds of the cations on Ti's sites, up to 1.3 times each one's mean length. The cell counts as its phase while it keeps most of the ideal framework's bonds, gains few others, and keeps roughly its shape, so it may be tilted, distorted, or rebuilt around a dopant. Coordinations are Hoppe's effective ones.", "known_errors": ["Against measurements, where the first method is judged by marks that were set beforehand.", "The enthalpy from undoped rutile to anatase, brookite and α-PbO₂-type TiO₂, in r²SCAN+rVV10, PBEsol, the LDA and HSE06: 3 changes are off by 169%, 287%, 240% and 305% of their mean size (mark 50%); the sign is right in 0, 0, 0 and 0 of 3 (mark 100%). That misses.", "Every method here puts undoped anatase, brookite and α-PbO₂-type TiO₂ below rutile, though all three are measured to lie above it.", "In four cases, finer k-meshes moved these energies by up to 1.5 meV per formula unit (6% of that difference), and HSE06's by up to 4 meV (1% of that one).", "A doped cell is one arrangement, and not an average over them. So the arrangement, and the cell's shape, can decide the sign of a change, and of a trend with the share.", "The learned potential slightly favours polar forms. Of the first 135 cells that were searched again from another seed, two ended lower, by 1 and 4 meV per formula unit. "], "doubts": ["Some of these results are doubtful; see the notes after them."], "the anatase phase's energy over the rutile one's, in meV per formula unit": {"r²SCAN+rVV10": 93.9, "PBEsol": 50.2, "LDA": 70.3, "HSE06": 41.4, "methods_agree_on_the_sign": "yes"}, "the α-PbO₂-type phase's energy over the rutile one's, in meV per formula unit": {"r²SCAN+rVV10": 9.0, "PBEsol": 18.7, "LDA": -9.3, "HSE06": 56.0, "methods_agree_on_the_sign": "no"}, "changes": {"from": "rutile TiO₂, stress-free", "the anatase phase's energy over the rutile one's, in meV per formula unit": {"r²SCAN+rVV10": 98.2, "PBEsol": 113.0, "LDA": 104.9, "HSE06": 132.7, "methods_agree_on_the_sign": "yes"}, "the α-PbO₂-type phase's energy over the rutile one's, in meV per formula unit": {"r²SCAN+rVV10": 35.6, "PBEsol": 41.1, "LDA": 19.2, "HSE06": 62.2, "methods_agree_on_the_sign": "yes"}}, "each_phase_in_r²SCAN+rVV10": {"rutile": {"space_group": "Imm2", "a_b_c_A": [4.891, 4.891, 3.054], "volume_per_formula_unit_A3": 36.18, "mean_bond_A_and_coordination": {"Ti": [1.915, 5.0], "La": [2.377, 5.8]}, "framework's_bonds": {"ideal": 48, "lost": 5, "new": 0}, "largest_shift_from_an_ideal_site_A": 0.58, "HSE06_gap_eV": 4.02}, "anatase": {"space_group": "Cm", "a_b_c_A": [3.74, 4.216, 9.897], "volume_per_formula_unit_A3": 38.91, "mean_bond_A_and_coordination": {"La": [2.406, 5.4], "Ti": [1.903, 4.8]}, "framework's_bonds": {"ideal": 48, "lost": 4, "new": 3}, "largest_shift_from_an_ideal_site_A": 1.49, "HSE06_gap_eV": 3.94}, "α-PbO₂-type": {"space_group": "P1", "a_b_c_A": [4.884, 5.666, 5.012], "volume_per_formula_unit_A3": 34.52, "mean_bond_A_and_coordination": {"La": [2.435, 6.4], "Ti": [1.918, 4.9]}, "framework's_bonds": {"ideal": 48, "lost": 5, "new": 3}, "largest_shift_from_an_ideal_site_A": 0.95, "HSE06_gap_eV": 3.95}}, "notes_on_the_results": {"doubts": ["The anatase cell is partly rebuilt, since its framework has 3 bonds that the ideal phase lacks.", "From some starts the learned potential relaxed the α-PbO₂-type cell into another structure, which it put about 16 meV per formula unit lower, so that cell is probably only metastable.", "The α-PbO₂-type cell is partly rebuilt, since its framework has 3 bonds that the ideal phase lacks."]}, "run_times": ["a search with the learned potential PET-MAD, 3 runs (24 atoms): 104 to 153 s each on 16 vCPUs (Intel Xeon).", "a search with the learned potential PET-MAD, 3 runs (24 atoms): 181 to 385 s each on 32 vCPUs (AMD EPYC).", "PBEsol relaxation in VASP, 10 runs (24 atoms): 100 to 662 s each on 16 vCPUs (AMD EPYC, Intel Xeon).", "PBEsol forces on displaced atoms in VASP, 8 runs (24 atoms): 1,077 to 1,586 s each on 16 vCPUs (AMD EPYC, Intel Xeon).", "r²SCAN+rVV10 relaxation in VASP, 3 runs (24 atoms): 538 to 1,254 s each on 16 vCPUs (AMD EPYC).", "PBEsol permittivity and Born charges by perturbation theory in VASP, 3 runs (24 atoms): 967 to 2,928 s each on 16 vCPUs (AMD EPYC, Intel Xeon).", "r²SCAN+rVV10 forces on displaced atoms in VASP, 9 runs (24 atoms): 746 to 1,453 s each on 16 vCPUs (AMD EPYC).", "r²SCAN+rVV10 relaxation under constant forces in VASP, 2 runs (24 atoms): 1,422 to 1,745 s each on 16 vCPUs (AMD EPYC).", "r²SCAN+rVV10 levels on a fine mesh in VASP (24 atoms): 626 s on 16 vCPUs (AMD EPYC).", "PBEsol relaxation under constant forces in VASP, 2 runs (24 atoms): 379 to 505 s each on 16 vCPUs (AMD EPYC, Intel Xeon).", "PBEsol levels on a fine mesh in VASP, 4 runs (24 atoms): 249 to 454 s each on 16 vCPUs (AMD EPYC, Intel Xeon).", "LDA relaxation in VASP, 3 runs (24 atoms): 170 to 493 s each on 16 vCPUs (AMD EPYC).", "LDA forces on displaced atoms in VASP, 6 runs (24 atoms): 116 to 1,184 s each on 16 vCPUs (AMD EPYC).", "LDA permittivity and Born charges by perturbation theory in VASP (24 atoms): 1,890 s on 16 vCPUs (AMD EPYC).", "LDA relaxation under constant forces in VASP, 2 runs (24 atoms): 391 to 494 s each on 16 vCPUs (AMD EPYC).", "LDA levels on a fine mesh in VASP (24 atoms): 306 s on 16 vCPUs (AMD EPYC).", "HSE06 single point in VASP, 3 runs (24 atoms): 560 to 784 s each on 32 vCPUs (AMD EPYC, Intel Xeon).", "dielectric-dependent hybrid single point in VASP (24 atoms): 697 s on 32 vCPUs (AMD EPYC).", "a relaxation with the learned potential PET-MAD (24 atoms): 52 s on 8 vCPUs (AMD EPYC)."]}